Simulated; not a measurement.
{"formula": "TaI2Cl2", "space_group": "Immm", "property": "point defect", "of": {"defect": "interstitial H"}, "method": {"name": "HSE06 supercell at one k-point, with the atoms held where r²SCAN+rVV10 left them after a search in PBEsol, and corrected for its size", "program": "VASP 6.6.1, with our DFT code for the band gap and the permittivities, and pydefect 0.10.1 for the correction"}, "notes": ["Charges from +1 to −1 were calculated, in a supercell of 50 atoms whose images lie 11.1 Å apart. There, at one mean-value k-point, away from Γ, VASP relaxed 14 defect structures with PBEsol, and then, with r²SCAN+rVV10, the best at each charge that the defect held. A relaxation stops, often at its first step in the second functional, once it is predicted to gain under 4 meV more in the first or 8 meV in the second, and that gain is counted. One that runs out of steps may have up to 50 meV left. The size correction (after Kumagai and Oba) uses a static permittivity of 5.5 to 11.0 by axis.", "Only its likeliest places were calculated, so a lower one may have been missed. Only the nearest neighbours are listed, so longer bonds may be left out.", "The remaining notes are on the crystal's structure and ground state.", "The gap of a halide in r²SCAN+rVV10 is typically 25 to 35% too narrow, by our tests."], "values": {"host_band_gap_eV": 2.0, "stable_charges": [1, 0], "transition_levels": [{"charges": "+1/0", "above_valence_band_eV": 1.16, "below_conduction_band_eV": 0.84}]}, "structure": {"cell": {"a": 7.503, "b": 8.182, "c": 9.816}, "sites": [["Ta", "4e", 0.208, 0, 0], ["I", "4i", 0, 0, 0.231], ["I", "4j", 0.5, 0, 0.1936], ["Cl", "8n", 0.23, 0.2826, 0]], "relaxed_in": "r²SCAN+rVV10", "starting_structure": "a calculated one from the Materials Project"}, "ground_state": {"method": "r²SCAN+rVV10", "program": "our DFT code", "energy_above_hull_meV_per_atom": 0, "magnetic_order": "none"}, "notes_on_the_results": {"notes": ["VASP then ran HSE06 on three of the defect's structures and on the perfect cell, with the atoms held. Those are the states that were stable in r²SCAN or might become so, and the hybrid hasn't tested any other charge. The valence-band top is the perfect cell's highest level, moved by r²SCAN's step from its k-point to the true top, and the gap of 2.0 eV is HSE06's by our DFT code. These values leave out spin–orbit coupling, which narrows the ground state's gap by 0.06 eV.", "As the Fermi level rises through the gap, the defect's charge goes from +1 to 0. (+1/0) lies 1.16 eV above the valence-band top and 0.84 eV below the conduction-band bottom. No negative state was found to be stable in the gap (though the crossing (0/−1) lies only 0.29 eV inside the conduction band).", "Counting from the valence-band top, the study from r²SCAN+rVV10's energies, in the same gap, has (+1/0) at 1.14 eV.", "At a charge of +1, it has 2 Cl at 1.51 to 1.60 Å. At a charge of 0, with one unpaired electron and 85% of the atoms' spin on two Ta, it has 2 Cl at 1.55 Å."], "on_the_method": {"known_error": "This sort of defect wasn't checked systematically, but donors' levels deeper than 0.1 eV were 0.3 eV from measured ones on average, and anion vacancies' 0.5 eV."}}, "run_times": {"this_property": ["Our DFT code, r²SCAN single point, 2 runs (10 atoms): 8 s (3×3×3 k-mesh) and 13 s (5×5×5 k-mesh) on 4 vCPUs (AMD EPYC).", "Our DFT code, r²SCAN single point with band energies, 2 runs (10 atoms, 3×3×3 k-mesh): 11 s (bands at 24 k-points) and 18 s (bands at 55 k-points) on 4 vCPUs (AMD EPYC).", "Our DFT code, HSE06 single point with band energies (10 atoms, 4×4×4 k-mesh, bands at 2 k-points): 2.2 min on 16 vCPUs (Intel Xeon).", "Our DFT code, r²SCAN single point with band energies (10 atoms, 4×4×4 k-mesh, bands at 4 k-points): 17 s on 4 vCPUs (Intel Xeon).", "Our DFT code, r²SCAN DFPT Γ-point phonons, permittivity and Born charges with their ground state (10 atoms, 96 k-points, further k-points of its own for the field's response): 70 s on 16 vCPUs (Intel Xeon).", "pydefect, finite-size charge corrections, 16 runs: 2 to 3 s each on 4 vCPUs (AMD EPYC), summing to 39 s.", "Its runs, timed or not, include those on the perfect crystal, and the semilocal search for the defect's structures."]}}